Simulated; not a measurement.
{"formula": "Bi2Ge2O7", "space_group": "C2/m", "property": "Seebeck coefficient against doping and temperature", "of": {"carriers": "holes"}, "method": {"name": "Boltzmann equation at a constant relaxation time, on HSE06's bands with spin–orbit coupling, as our own script fitted them to its levels and r²SCAN's", "program": "The DFT code and BoltzTraP2 26.3.1"}, "notes": ["BoltzTraP2 interpolated the bands from 232 k-points that symmetry leaves distinct, and misses further points near the edges by about 1 meV.", "Each mass is that of one parabolic band with as many holes and the same conductivity or Seebeck coefficient.", "The values without an axis are for grains of all orientations side by side. In so low a symmetry the axes are the conductivity's principal ones, which are found anew at each doping and temperature.", "While one sign of carrier conducts, the coefficient depends on how the relaxation time changes with energy, and not on its length. The second set of values has scattering in proportion to the density of states, which in doped crystals missed measurements by more, nearly always falling short, and sometimes had the wrong sign.", "The highest power factor is sought among the dopings of 10¹⁷ to 10²¹ per cm³ that give the coefficient the carriers' own sign, and leave the Fermi level within 0.5 eV of the gap.", "Doping only moves the Fermi level in the static crystal's bands, which is crude at 10²¹ per cm³. Phonon drag and polarons are left out, and whether the crystal can be so doped or so heated isn't calculated.", "The remaining notes are on the crystal's structure and ground state.", "With spin–orbit coupling a gap in r²SCAN is usually too narrow, so it needn't be nearer the real one than the gap without."], "caution": "Some of these results are doubtful; see the notes after them.", "structure": {"cell": {"a": 7.324, "b": 9.102, "c": 4.935, "beta": 99.45}, "sites": [["Bi", "4g", 0, 0.2992, 0], ["Ge", "4i", 0.2296, 0, 0.4336], ["O", "2c", 0, 0, 0.5], ["O", "4i", 0.3816, 0, 0.7513], ["O", "8j", 0.2614, 0.1588, 0.2494]], "relaxed_in": "r²SCAN", "starting_structure": "a calculated one, made by putting other elements into a structure from the Materials Project or the Crystallography Open Database and relaxing it with the learned potential PET-OMat"}, "values": {"net_doping_per_cm3": [1e+18, 1e+19, 1e+20, 1e+21], "seebeck_coefficient_microvolt_per_K": {"300 K": [580, 382, 190, 57], "600 K": [665, 467, 272, 105], "900 K": [716, 518, 322, 141]}, "seebeck_coefficient_with_scattering_by_density_of_states_microvolt_per_K": {"300 K": [546, 348, 158, 23], "600 K": [619, 421, 225, 61], "900 K": [666, 467, 271, 95]}, "seebeck_coefficient_by_axis_microvolt_per_K": {"best conducting": {"300 K": [579, 381, 189, 61], "600 K": [667, 469, 275, 115], "900 K": [725, 527, 331, 153]}, "second": {"300 K": [577, 379, 187, 51], "600 K": [658, 459, 264, 95], "900 K": [705, 507, 310, 128]}, "third": {"300 K": [607, 409, 214, 53], "600 K": [684, 486, 287, 91], "900 K": [718, 519, 320, 124]}}, "conductivity_over_relaxation_time_1e18_per_ohm_m_s": {"300 K": [0.022, 0.22, 2.2, 19], "600 K": [0.02, 0.2, 2.0, 18], "900 K": [0.019, 0.19, 1.8, 16]}, "conductivity_over_relaxation_time_by_axis_1e18_per_ohm_m_s": {"best conducting": {"300 K": [0.033, 0.33, 3.3, 29], "600 K": [0.031, 0.3, 3.0, 28], "900 K": [0.028, 0.28, 2.8, 27]}, "second": {"300 K": [0.028, 0.28, 2.7, 21], "600 K": [0.024, 0.24, 2.4, 20], "900 K": [0.021, 0.21, 2.1, 18]}, "third": {"300 K": [0.0054, 0.054, 0.57, 6.0], "600 K": [0.0061, 0.061, 0.61, 5.5], "900 K": [0.0058, 0.058, 0.57, 4.9]}}, "fermi_level_below_the_valence_band_top_eV": {"300 K": [-0.12, -0.05, 0.02, 0.17], "600 K": [-0.28, -0.16, -0.03, 0.15], "900 K": [-0.47, -0.29, -0.11, 0.13]}, "conductivity_mass_in_electron_masses": {"300 K": [1.3, 1.3, 1.3, 1.5], "600 K": [1.4, 1.4, 1.4, 1.6], "900 K": [1.5, 1.5, 1.5, 1.7]}, "seebeck_mass_in_electron_masses": {"300 K": [2.0, 2.0, 1.9, 1.9], "600 K": [1.9, 1.9, 1.9, 1.9], "900 K": [1.9, 1.9, 1.9, 1.9]}, "highest_power_factor_over_relaxation_time_1e10_W_per_m_K2_s": {"300 K": 8.2, "600 K": 21, "900 K": 33}, "doping_at_that_power_factor_per_cm3": {"300 K": 2e+20, "600 K": 5e+20, "900 K": 8e+20}, "seebeck_coefficient_at_that_power_factor_microvolt_per_K": {"300 K": 152, "600 K": 145, "900 K": 158}, "gap_of_these_bands_eV": 2.76}, "ground_state": {"method": "r²SCAN", "program": "dft", "energy_above_hull_meV_per_atom": 48, "magnetic_order": "none"}, "notes_on_the_results": {"notes": ["The bands are r²SCAN's, corrected by a fit to HSE06's own levels at 48 k-points. Near the edges the fit misses a point that is left out of it by about 1 meV, on average.", "The bands have a gap of 2.76 eV, against a gap of 2.06 eV in r²SCAN with spin–orbit coupling.", "Within 0.3 eV of their top, the valence bands have maxima at the zone-boundary point k = (0, 0, 0.5) (one valley). Here k is in the reciprocal axes of the conventional cell. Valleys with a barrier of under 15 meV between them count as one.", "The remaining notes are on the crystal's structure and ground state.", "Learned potentials relaxed some other structures of this formula and put them higher, and DFT didn't calculate them, so one may still be lower.", "Without spin–orbit coupling, a wide gap in r²SCAN of an oxide of Bi is typically within about 10% of the measured edge of absorption."], "on_the_method": {"known_error": "In our only tests with gaps over 1 eV in r²SCAN, on three oxides and TiCoSb, whose gaps reach 2.2 eV, it fell short of all 14 measured coefficients, typically by a third."}}, "run_times": {"this_property": ["r²SCAN+SOC single point with band energies, 4 runs (11 atoms, 60 k-points): from 13 s (bands at 11 k-points) to 42 s (bands at 149 k-points) on 16 vCPUs (AMD EPYC), summing to 89 s.", "Gaussian-process model of a hybrid's correction to the bands, 3 runs: 1 s each on 4 vCPUs (AMD EPYC), summing to 3 s.", "HSE06+SOC single point with band energies, 2 runs (11 atoms, 24 k-points, light settings): 2.0 min (bands at 21 k-points) and 3.2 min (bands at 16 k-points) on 16 vCPUs.", "BoltzTraP2, band interpolation and Boltzmann transport (11 atoms, 4 bands, 232 irreducible k-points): 4 s on 4 vCPUs (AMD EPYC).", "BoltzTraP2, band interpolation and search for valleys (11 atoms, 4 bands, 232 irreducible k-points): 3 s on 4 vCPUs (AMD EPYC).", "Together these used 1.8 vCPU-hours."]}}